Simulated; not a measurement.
{"formula": "Mn4GaAl5", "space_group": "C2/m", "property": "plasma frequency and Fermi velocity", "method": {"name": "r²SCAN", "program": "The DFT code and BoltzTraP2 26.3.1", "known_error": "In our tests on 28 metals, its plasma frequencies missed the measured ones by 13% in the median and were mostly too high, most of all in the magnets Fe and FeSn, at 1.7 and 2.6 times the measured."}, "notes": ["BoltzTraP2 interpolated the bands from 1009 irreducible k-points. The sums over the Fermi surface are at 300 K, without spin–orbit coupling. The plasma frequency is Drude's, unscreened. All electrons are taken to have one mean free path λ, which isn't calculated. Correlations that make electrons heavier are left out.", "These are the figures of the magnetic order that is given, and can change much with that order.", "The remaining notes are on the crystal's structure and ground state.", "r²SCAN can give a metal moments that are too large, or that the real one lacks, and can choose the wrong order.", "r²SCAN's large moments on Mn made several metals' volumes over 5% too large in our tests."], "structure": {"cell": {"a": 13.58, "b": 4.027, "c": 6.226, "beta": 117.3}, "sites": [["Mn", "4i", 0.1741, 0, 0.9243], ["Mn", "4i", 0.4837, 0, 0.2291], ["Ga", "2a", 0, 0, 0], ["Al", "2c", 0, 0, 0.5], ["Al", "4i", 0.3274, 0, 0.7882], ["Al", "4i", 0.3317, 0, 0.3653]], "relaxed_in": "r²SCAN", "starting_structure": "a calculated one from the Alexandria database"}, "values": {"plasma_frequency_eV": 3.96, "rms_fermi_velocity_1e5_m_per_s": 4.74, "resistivity_times_mean_free_path_1e-16_ohm_m2": 16.5, "lowest_plasma_frequency_eV": 2.8, "highest_plasma_frequency_eV": 4.43, "resistivity_times_mean_free_path_along_best_axis_1e-16_ohm_m2": 13.0, "resistivity_times_mean_free_path_along_worst_axis_1e-16_ohm_m2": 30.2, "spin_polarisation_of_current_percent": 46}, "ground_state": {"method": "r²SCAN", "program": "dft", "energy_above_hull_meV_per_atom": 67, "magnetic_order": "ferromagnetic"}, "notes_on_the_results": {"notes": ["The plasma frequency is 4.43 eV along b, 4.42 at 3° from c and 2.80 at 3° from the normal to the bc plane, with a root mean square of 3.96.", "The resistivity times λ is 13.0 × 10⁻¹⁶ Ω m² along b, 14.0 at 3° from c and 30.2 at 3° from the normal to the bc plane, with a harmonic mean of 16.5.", "The mean plasma frequency is 3.38 eV for the majority spin and 2.07 eV for the minority spin, which add in squares. In these sums the two spins have 0.17 and 0.23 states per eV and atom, with root-mean-square velocities of 6.15 and 3.28 × 10⁵ m/s. With one relaxation time, the current's spin polarisation is 46%, in favour of the majority spin."]}, "run_times": {"this_property": ["r²SCAN single point with band energies, 6 runs (10 atoms, 576 k-points, spin-polarised): from 23 s to 36 s (both of those: bands at 320 k-points) on 16 vCPUs (AMD EPYC), summing to 3.0 min.", "BoltzTraP2, band interpolation and Boltzmann transport, 3 runs (10 atoms, 11 bands): from 8 s (137 irreducible k-points) to 16 s (1,009 irreducible k-points) on 4 vCPUs (AMD EPYC), summing to 36 s.", "Together these used 50 vCPU-minutes."]}}